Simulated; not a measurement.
{"formula": "TaNbRhPt", "space_group": "Pmmm", "property": "orbital make-up of the electronic states", "method": {"name": "r²SCAN, with Löwdin's projections of the states", "program": "our DFT code", "known_error": "In our tests on 61 crystals, our DFT code and VASP agreed within 0.05 eV on a centre and 1 point on a share nine times in ten, but another choice of orbitals often changes a share by 10 to 60% of itself, and typically moves a centre by 0.1 eV, or by 0.3 for an early metal's d and 0.7 for a metal's p."}, "notes": ["Our DFT code projects the states on free atoms' orbitals, made orthogonal by Löwdin's method, and our own script averages over energy, so counts and shares are approximate.", "A shell's centre is the mean energy of the middle 80% of its filled states, over all its element's atoms, and its marks are the means around their 10% and 90% points. Its count includes its share of the bonds, so a formally empty shell has one too.", "Energies are from the Fermi level, and states are counted down to −12 eV, or −17 for Ta 5d and Nb 4d. A shell may have gaps between its marks, so its centre is a mean and needn't be a level. Weight in a distant band can pull a mark far out, and the centre too.", "Densities of states are of both spins, and are converged to about 5%, except beside narrow peaks and in dips. Those at the Fermi level are averaged over about 0.1 eV, so beside a steep edge they take in its tail.", "The rest of the states lies in shells that aren't named, such as most elements' outer s, or in no orbital, as between the atoms. Most metals' empty p shells aren't projected on, so their neighbours' counts and shares take in part of that weight.", "These states are calculated without spin–orbit coupling, which would split Pt 5d and Ta 5d."], "structure": {"cell": {"a": 3.981, "b": 3.998, "c": 3.987}, "sites": [["Ta", "1a", 0, 0, 0], ["Nb", "1f", 0.5, 0.5, 0], ["Rh", "1g", 0, 0.5, 0.5], ["Pt", "1d", 0.5, 0, 0.5]], "relaxed_in": "r²SCAN", "starting_structure": "a calculated one from the Alexandria database"}, "values": {"filled_shells": {"Ta 5d": {"electrons_per_atom": 3.9, "centre_eV": -2.59, "lower_mark_eV": -5.5, "upper_mark_eV": -0.5}, "Nb 4d": {"electrons_per_atom": 4.2, "centre_eV": -2.54, "lower_mark_eV": -5.5, "upper_mark_eV": -0.4}, "Rh 4d": {"electrons_per_atom": 8.2, "centre_eV": -3.0, "lower_mark_eV": -5.2, "upper_mark_eV": -1.2}, "Pt 5d": {"electrons_per_atom": 8.8, "centre_eV": -4.25, "lower_mark_eV": -5.6, "upper_mark_eV": -1.9}}, "states_at_the_fermi_level_per_eV_per_atom": 0.65, "mean_states_per_eV_per_atom_in_ranges_from_the_fermi_level": {"−1.5 to 0 eV": 0.92, "−0.3 to 0 eV": 0.71, "0 to 0.3 eV": 0.6, "0 to 1.5 eV": 0.67}, "shares_at_the_fermi_level_percent": {"Nb 4d": 37, "Ta 5d": 29, "Rh 4d": 14, "Pt 5d": 8, "the rest": 13}, "states_at_the_fermi_level_per_eV_per_atom_of_its_element": {"Ta 5d": 0.77, "Nb 4d": 0.96, "Rh 4d": 0.36, "Pt 5d": 0.2}}, "ground_state": {"method": "r²SCAN", "program": "our DFT code", "energy_above_hull_meV_per_atom": 2, "magnetic_order": "none"}, "notes_on_the_results": {"notes": ["Within 1.5 eV of the Fermi level the density of states, per eV and atom and averaged over about 0.1 eV, is highest (1.14) at −1.15 eV. Within 1.5 eV of the Fermi level it is lowest (0.53) at +0.65 eV."]}, "run_times": {"this_property": ["Our DFT code, r²SCAN single point with density of states (4 atoms, 9×9×9 k-mesh, 17×17×17 k-mesh for the density of states): 39 s on 4 vCPUs (AMD EPYC)."]}}